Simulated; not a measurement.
{"step": "Ir(CO)* → Ir* + CO*", "face": "Ir(100)", "about": "Part of a network of reactions for the thermal atomic layer deposition of Ir on itself. The slab was cut from the crystal at rev-vdW-DF2's lattice (a = 3.859 Å), and is 7.7 Å thick, with its lowest 60% of atoms held. In rev-vdW-DF2 its surface energy is 22% above that of the lowest face that was tried, (111). In rev-vdW-DF2's tests of this slab with Cl, CO and an adatom, a finer k-mesh than the energies' moved an energy of adsorption by up to 0.009 eV (0.5%), a wider cell (where the site was the same) by 0.02 eV (0.9%), and more held layers by 0.06 eV (3.3%), where the percentages are of those energies' mean size. This face is as it was cut. A real clean Ir(100) takes on a denser, nearly hexagonal top layer, which many adsorbates undo, and which wasn't calculated.", "method": "Plane-wave PAW DFT in our DFT code. rev-vdW-DF2 made the structures and vibrations, from starts that learned potentials proposed, and r²SCAN+rVV10, optB88-vdW and RPBE are single points on those structures. optB88-vdW is close kin to rev-vdW-DF2, so their agreement shows little, and RPBE has no dispersion, so it binds large fragments too weakly. A star marks what is adsorbed. Each fragment is alone in its cell on a clean face, where a film that grows is crowded and rough. Energies are electronic, with no zero-point energy unless they say so. The slab is Ir80, with its lowest 48 atoms held, in a cell of 1.19 nm² by 25 Å, with a dipole correction. Its k-mesh is 2×2 shifted for structures and 3×3 shifted for energies, which are extrapolated from a Gaussian smearing of 0.2 eV. Each energy had a search for lower electronic states. rev-vdW-DF2's also tested for a magnet, and the other methods have spin only where it found one. Wavenumbers are with the slab held still, so by the reduced mass the stretch of a bond to one of its atoms is too low, by up to about half where that atom is much the lighter. Reactants and products are each at their lowest found, and apart, from runs that aren't among those timed here. Atoms count as bonded within 1.22 times the sum of their covalent radii plus 0.1 Å, and hollows of different stacking aren't told apart.", "search": "The learned potential PET-MAD began 18 scans and 40 guesses with the bonds half made, and refined the lowest, which it also tried at 24 other places. Another learned potential climbed from 32 copies of the lowest tops. DFT tried 1 of the lowest paths, and a lower one may exist. Moves between sites and conformers are taken to be faster than the step. One calculator jumped between all these structures, which is the likely cause of any warning on its trajectory's energy.", "known_errors": ["Against 15 barriers of small molecules on Ru, Rh, Ir and NiAl, derived from measurements (three are those of functionals that match molecular beams, one of them RPBE), the mean absolute error was 0.41 eV (46% of the mean size) in rev-vdW-DF2, 0.50 (55%) in r²SCAN+rVV10, 0.35 (39%) in optB88-vdW and 0.16 (18%) in RPBE. On average rev-vdW-DF2 put the 7 from the gas 0.56 eV (77%) too low, the 5 splittings on the surface 0.29 eV (31%) too low and the 3 recombinations 0.28 eV (22%) too high. In rev-vdW-DF2, 29 differences between them of over 0.2 eV (0.87 on average) were 58% off, and 86% had the right sign. So rev-vdW-DF2 missed our pass mark (0.2 eV and 25%, with differences under 50% off and 85% right in sign). RPBE met it. Trends between faces are barely tested. No measured case had a halogen, a precursor or a large ligand, or was on Mo or a silicide.", "In all 26 whole reactions that were checked against tabulated enthalpies (of metal halides, carbonyls and RuO₄), all four methods put the way from the gaseous precursor to the film too far uphill, by a mean 1.6 to 1.9 eV a molecule (47% to 57% of the mean size). Their spread doesn't show this error, and how it's shared among the steps is unknown.", "A random 162 steps were searched again on PET-MAD alone, about three times as hard and from another seed. In rev-vdW-DF2 its top was over 0.1 eV lower (about 14% of a typical barrier) in 24, and that much higher in 11. Only 10 of the lower ones were converged saddles that lead to the products, and those were at most 0.5 eV lower.", "As a test of the program alone, VASP made r²SCAN+rVV10 single points on the same structures for 1099 steps of smaller fragments without spin. Its barriers differed from our DFT code's by a mean 0.004 eV (0.6% of their mean size), and by at most 0.03."], "outcome": "The top is a saddle that was converged on DFT's forces, with a negative curvature along its mode. DFT relaxations from its two sides gave the structures before and after it. Those could stop at 0.05 eV/Å, so either may be a shelf and no true minimum.", "top_above_the_reactants_eV": {"rev-vdW-DF2": 0.49, "r²SCAN+rVV10": 0.48, "optB88-vdW": 0.49, "RPBE": 0.63, "range": "0.15 eV, 29% of their mean size (0.01 eV without RPBE)"}, "reaction_energy_eV": {"rev-vdW-DF2": -0.05, "r²SCAN+rVV10": -0.08, "optB88-vdW": -0.08, "RPBE": 0.03, "range": "0.11 eV, of values near zero (0.03 eV without RPBE)", "signs": "too near zero to tell"}, "rates": {"about": "By transition-state theory, at kT/h over the highest in free energy of the top and the two sides, with no tunnelling, diffusion or count of equivalent paths. Where two fragments meet, a constant is per site, and is to be multiplied by both coverages. The adsorbate's atoms vibrate harmonically on a rigid slab, with imaginary modes and those under 50 cm⁻¹ raised to that, which understates the entropy of what is loosely bound.", "°C": [200, 300, 400], "forward": {"rev-vdW-DF2_zero_point_change_to_the_top_eV": -0.02, "rev-vdW-DF2_prefactor_over_the_top_at_300_°C_per_s": "2.8e+12", "log10_rate_constant_per_s": {"rev-vdW-DF2": [7.5, 8.4, 9.0], "r²SCAN+rVV10": [7.5, 8.4, 9.0], "optB88-vdW": [7.5, 8.3, 9.0], "RPBE": [6.0, 7.1, 7.9], "range": [1.5, 1.3, 1.1], "range_without_RPBE": [0.0, 0.1, 0.0]}}, "backward": {"rev-vdW-DF2_zero_point_change_to_the_top_eV": -0.02, "rev-vdW-DF2_prefactor_over_the_top_at_300_°C_per_s": "2.8e+12", "log10_rate_constant_per_s": {"rev-vdW-DF2": [6.9, 7.9, 8.6], "r²SCAN+rVV10": [6.7, 7.7, 8.5], "optB88-vdW": [6.7, 7.7, 8.4], "RPBE": [6.3, 7.4, 8.2], "range": [0.6, 0.5, 0.4], "range_without_RPBE": [0.2, 0.2, 0.2]}}}, "in_rev-vdW-DF2": {"apart": {"Ir(CO)*": "Ir to 4 Ir", "Ir*": "Ir to 4 Ir", "CO*": "C to 1 Ir"}, "along_the_path": {"before": {"eV_against_the_top_on_the_structures_mesh": -0.49, "parting_Ir1–C2_Å": 1.86, "bonded": "Ir to 4 Ir"}, "top": {"eV_against_the_top_on_the_structures_mesh": 0.0, "parting_Ir1–C2_Å": 2.4, "bonded": "Ir to 4 Ir; C to 1 Ir"}, "after": {"eV_against_the_top_on_the_structures_mesh": -0.12, "parting_Ir1–C2_Å": 3.08, "bonded": "Ir to 4 Ir; C to 1 Ir"}}, "at_the_top": {"bonds_to_the_slab_Å": {"Ir1–Ir(s)": [2.51, 2.57, 2.57, 2.66], "C2–Ir(s)": [1.87]}, "own_bonds_Å": {"Ir1–C2": 2.4, "C2–O3": 1.17}, "bader_charge_e": -0.2, "bader_charges_e": {"Ir1": -0.01, "C2": 0.88, "O3": -1.07}, "work_function_eV": {"clean": 5.81, "with_it": 5.65}, "d_band_centre_of_the_bonded_atoms_when_clean_eV": -2.02, "largest_move_of_a_slab_atom_Å": 0.27, "wavenumbers_cm-1": "125i 39 79 85 140 224 373 460 1910", "structure_Å": "Ir1 0.00 0.00 1.73; C2 -1.68 -1.68 2.10; O3 -1.87 -1.88 3.23; Ir(s) 1.31 1.31 0.04; Ir(s) 1.30 -1.46 0.06; Ir(s) -1.45 1.30 0.06; Ir(s) -1.55 -1.55 0.23"}}, "run_times": ["a search for a fragment's poses with the learned potential PET-MAD (83 atoms): 506 s on 16 vCPUs (AMD EPYC).", "a search for a step's saddles with the learned potential PET-MAD (83 atoms): 1,342 s on 16 vCPUs (Intel Xeon).", "rev-vdW-DF2 search for a saddle and its ends in our DFT code, with the learned potential PET-MAD choosing the steps (83 atoms): 2,394 s on 16 vCPUs (Intel Xeon).", "rev-vdW-DF2 relaxation of a slab in our DFT code (80 atoms): 58 s on 16 vCPUs (Intel Xeon).", "rev-vdW-DF2 single point on a slab in our DFT code, with a search for lower electronic states, 3 runs (80 to 83 atoms): 29 to 641 s each on 16 vCPUs (AMD EPYC, Intel Xeon).", "r²SCAN+rVV10 single point on a slab in our DFT code, with a search for lower electronic states, 2 runs (80 to 83 atoms): 193 to 245 s each on 16 vCPUs (AMD EPYC).", "optB88-vdW single point on a slab in our DFT code, with a search for lower electronic states, 2 runs (80 to 83 atoms): 49 to 283 s each on 16 vCPUs (AMD EPYC, Intel Xeon).", "RPBE single point on a slab in our DFT code, with a search for lower electronic states, 2 runs (80 to 83 atoms): 56 to 228 s each on 16 vCPUs (AMD EPYC, Intel Xeon).", "searches for saddles and their ends with a learned potential, and not DFT (83 atoms): 31 s on one shared H100.", "rev-vdW-DF2 force constants of an adsorbate by finite differences in our DFT code (83 atoms): 327 s on 16 vCPUs (AMD EPYC)."]}